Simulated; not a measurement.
{"fragment": "Ru(chd)", "formula": "RuC6H8", "covered_by": "O*, 16 in the cell, or 11.8 a nm²", "abbreviations": {"chd": "1,3-cyclohexadiene, C6H8"}, "face": "Ru(10-15)", "about": "Part of a network of reactions for the thermal atomic layer deposition of Ru on itself. The slab was cut from the crystal at rev-vdW-DF2's lattice (a = 2.711, c = 4.276 Å), and is 7.2 Å thick, with its lowest 50% of atoms held. It has narrow (0001) terraces, between steps of both close-packed sorts. In rev-vdW-DF2's tests of this slab with Cl, CO and an adatom, a finer k-mesh than the energies' moved an energy of adsorption by up to 0.01 eV (0.6%), a wider cell (where the site was the same) by 0.01 eV (0.6%), and more held layers by 0.13 eV (7.0%), where the percentages are of those energies' mean size.", "method": "Plane-wave PAW DFT in our DFT code. rev-vdW-DF2 made the structures and vibrations, from starts that learned potentials proposed, and r²SCAN+rVV10, optB88-vdW and RPBE are single points on those structures. optB88-vdW is close kin to rev-vdW-DF2, so their agreement shows little. RPBE has no dispersion, so it binds large fragments too weakly, to the slab and to each other. A star marks what is adsorbed. Energies are electronic, with no zero-point energy unless they say so. PET-MAD ran with D3 dispersion. The slab is Ru80, with its lowest 40 atoms held, in a cell of 1.35 nm² by 25 Å, with a dipole correction. Its k-mesh is 2×2 shifted for structures and 3×3 for energies, which are extrapolated from a Gaussian smearing of 0.2 eV. Each energy had a search for lower electronic states. rev-vdW-DF2's also tested for a magnet, and the other methods have spin only where it found one. In a bond or a structure the slab's atoms are marked (s) and the layer's (l), and z is from the slab's highest atom under the layer alone. Atoms count as bonded within 1.22 times the sum of their covalent radii plus 0.1 Å, and hollows of different stacking aren't told apart. Wavenumbers are with the slab held still, so by the reduced mass the stretch of a bond to one of its atoms is too low, by up to about half where that atom is much the lighter. The layer is held still too, so the stretch of a heavy atom's bond to one of its light atoms can be several times too low. The layer's copies are spectators, and whatever the equation names is added to them. Every structure has that same count, which stay whole on the slab but are arranged anew, and its energy is taken against the layer alone, as its own search arranged it, which needn't be the lowest way. What is added can squeeze the spectators into the rest of a small cell, which can cost more than on a wide face at this coverage. Only a metal atom that is added, bare or in a complex, may bond to spectators, and not if one of its ligands is their like. Any other bond to one counts as another species, and so as another step. Whether such a layer would form, or last at a process's temperature, isn't tested here.", "the_layer_alone_in_rev-vdW-DF2": {"copies_by_their_bonds": {"O to 3 Ru": 12, "O to 2 Ru": 4}}, "known_errors": ["Against 9 binding energies of H, O and small molecules on Ru, Rh and Ir, derived from measurements, the mean absolute error was 0.33 eV (29% of the mean size) in rev-vdW-DF2, 0.49 (43%) in r²SCAN+rVV10, 0.33 (29%) in optB88-vdW and 0.29 (25%) in RPBE. In rev-vdW-DF2, all of them were too strong. RPBE's error is mostly that of NH₃ and two alkanes, which it binds too weakly or not at all. In rev-vdW-DF2, 7 differences between them of over 0.2 eV (0.61 on average) were 25% off, and 100% had the right sign. So rev-vdW-DF2 missed our pass mark (0.2 eV and 25%, with differences under 50% off and 85% right in sign). Trends between faces are barely tested. No measured case had a halogen, a precursor or a large ligand, or was on Mo or a compound.", "In all 26 whole reactions that were checked against tabulated enthalpies (of metal halides, carbonyls and RuO₄), all four methods put the way from the gaseous precursor to the film too far uphill, by a mean 1.6 to 1.9 eV a molecule (47% to 57% of the mean size). Their spread doesn't show this error, and how it's shared among the steps is unknown.", "That check is of clean faces. Among spectators only two values were checked, water's binding among O on Ru and CO's barrier to burning among O on Rh (with 0.44 of a layer, against the measured 0.5), and the mean absolute error was 0.18 eV (20% of the mean size) in rev-vdW-DF2, 0.33 (37%) in r²SCAN+rVV10, 0.18 (21%) in optB88-vdW and 0.27 (30%) in RPBE. These are too few for a pass.", "A lower arrangement may exist. A fragment that is no step's reactant has seldom had such a start.", "Of 161 random states and tops on covered faces, a search twice as long from another seed found one lower by over 0.1 eV for 29 (18%), by 1.12 eV at most, and only a higher one for 25. It found one for 1 of the 2 that had none.", "In 14 random cases with no spin in the narrower cells, VASP's r²SCAN+rVV10 gave the saddles' heights over their two ends within 0.008 eV of this program's on average (1.0% of their mean size), and 0.04 eV at worst."], "search": "The learned potential PET-MAD relaxed 64 starts, and then 32 changes to the lowest. One more had DFT's state on the clean face, held while the spectators settled. Some were set aside, as two spectators came within bonding distance (1 start). Another learned potential relaxed the lowest again. DFT relaxed 6 of the proposed structures.", "reaction": "Ru(solid) + 6 CH4(g) → Ru(chd)* + 8 H2(g)", "its_energy_eV": {"covered": {"rev-vdW-DF2": 5.33, "r²SCAN+rVV10": 5.81, "optB88-vdW": 5.24, "RPBE": 7.77, "range": "2.53 eV, 42% of their mean size (0.57 eV without RPBE)", "signs": "agree"}, "clean": {"rev-vdW-DF2": 3.9, "r²SCAN+rVV10": 4.31, "optB88-vdW": 3.97, "RPBE": 6.06}}, "rise_from_the_clean_face_eV": {"rev-vdW-DF2": 1.42, "r²SCAN+rVV10": 1.5, "optB88-vdW": 1.26, "RPBE": 1.71, "range": "0.45 eV, 31% of their mean size (0.24 eV without RPBE)", "signs": "agree"}, "in_rev-vdW-DF2": {"bonded": "Ru to 5 Ru; Ru to a spectator's O", "bonded_on_the_clean_face": "Ru to 5 Ru; C to 1 Ru; C to 2 Ru", "bonds_to_the_slab_Å": {"Ru1–Ru(s)": [2.57, 2.68, 2.7, 2.85, 2.87]}, "own_bonds_Å": {"Ru1–C2": 2.16, "Ru1–C4": 2.15, "C2–C4": 1.43, "Ru1–C6": 2.21, "C4–C6": 1.43, "C6–C8": 1.5, "C8–C11": 1.54, "Ru1–C14": 2.28, "C2–C14": 1.43, "C11–C14": 1.51}, "bader_charge_e": 0.67, "bader_charges_e": {"Ru1": 0.48, "C2": -0.1, "C4": -0.1, "C6": -0.08, "C8": 0.05, "C11": 0.05, "C14": -0.12}, "work_function_eV": {"the_layer_alone": 6.55, "with_it": 5.41}, "wavenumbers_cm-1": "63 86 107 133 149 160 187 255 314 353 430 523 533 585 769 814 836 850 872 925 937 984 997 1002 1060 1105 1121 1163 1210 1256 1300 1324 1381 1405 1411 1440 1441 2906 2921 2990 3006 3049 3066 3095 3103", "to_the_nearest_spectators_Å": ["Ru1–O(l) 2.23", "H3–O(l) 2.02", "H5–O(l) 2.51"], "structure_Å": "Ru1 0.00 0.00 0.61; C2 -0.68 -1.37 2.14; H3 -1.37 -2.17 1.89; C4 -1.14 -0.05 2.43; H5 -2.20 0.20 2.38; C6 -0.11 0.92 2.62; H7 -0.39 1.97 2.57; C8 1.16 0.59 3.37; H9 0.98 0.80 4.44; H10 1.95 1.29 3.06; C11 1.59 -0.86 3.16; H12 1.49 -1.46 4.08; H13 2.66 -0.92 2.88; C14 0.74 -1.55 2.12; H15 1.07 -2.54 1.78; Ru(s) -0.01 0.95 -1.78; Ru(s) 0.27 -1.65 -1.70; Ru(s) -2.05 -0.57 -1.05; Ru(s) 2.17 1.33 -0.23; Ru(s) 2.41 -1.30 -0.24; O(l) -0.61 1.99 -0.17; O(l) -2.73 -3.33 0.94; O(l) -3.29 1.95 0.95"}, "notes": ["Ru(chd)* is bound differently on the clean face (Ru to 5 Ru; C to 1 Ru; C to 2 Ru), so the two faces' values are of unlike states."], "run_times": ["a search for a fragment's layers with the learned potential PET-MAD (112 atoms): 3,385 s on 16 vCPUs (AMD EPYC).", "anneals by molecular dynamics, and relaxations with a learned potential, and not DFT (96 atoms): 122 s on one shared H100.", "relaxations with a learned potential, and not DFT, 2 runs (96 to 111 atoms): 2 s each on one shared H100.", "rev-vdW-DF2 relaxation of a slab in our DFT code, 11 runs (96 to 111 atoms): 98 to 1,679 s each on 16 vCPUs (AMD EPYC, Intel Xeon).", "rev-vdW-DF2 single point on a slab in our DFT code, with a search for lower electronic states, 4 runs (96 to 111 atoms): 48 to 850 s each on 16 vCPUs (AMD EPYC, Intel Xeon).", "a search for a fragment's poses with the learned potential PET-MAD (95 atoms): 909 s on 16 vCPUs (AMD EPYC).", "a search for a fragment's poses among spectators with the learned potential PET-MAD (111 atoms): 581 s on 16 vCPUs (Intel Xeon).", "a search for spectators' places around a held fragment with the learned potential PET-MAD (111 atoms): 153 s on 16 vCPUs (AMD EPYC).", "r²SCAN+rVV10 single point on a slab in our DFT code, with a search for lower electronic states, 2 runs (96 to 111 atoms): 366 to 405 s each on 16 vCPUs (Intel Xeon).", "optB88-vdW single point on a slab in our DFT code, with a search for lower electronic states, 2 runs (96 to 111 atoms): 70 to 156 s each on 16 vCPUs (AMD EPYC, Intel Xeon).", "RPBE single point on a slab in our DFT code, with a search for lower electronic states, 2 runs (96 to 111 atoms): 100 to 321 s each on 16 vCPUs (AMD EPYC, Intel Xeon).", "rev-vdW-DF2 force constants of an adsorbate by finite differences in our DFT code, 3 runs (111 atoms): 894 to 1,612 s each on 16 vCPUs (AMD EPYC, Intel Xeon)."]}